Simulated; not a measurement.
{"formula": "Cs4AuBr2Cl", "space_group": "P2/m", "property": "relaxed structure and formation energy", "method": {"name": "r²SCAN+rVV10", "program": "our DFT code"}, "notes": ["A learned potential took the relaxation's first steps, and DFT finished it. No distortion of lower symmetry was looked for, except any that an order of spins or orbitals brings, so the crystal may be unstable against one.", "The values with spin–orbit coupling rest on a further run, with no atom moved. All the others leave it out. In our tests on six compounds, our DFT code and VASP differed by 0.01 eV per atom on average in the coupling's effect on the formation energy.", "The hull is built from a list of measured and predicted phases of these elements, in the same method. Most of those were relaxed by a learned potential and then loosely by DFT, which in a few left the potential's cell as it was.", "In our tests the cohesive energies of 22 transition metals missed by 0.4 eV per atom on average, and a compound carries its elements' errors in proportion.", "A label such as Cs1 counts that element's sites, in the structure's order.", "The formation energy is relative to bcc Cs, fcc Au, solid Br₂ and Cl₂ molecules.", "Our list of phases has no other structure of this formula, so none was compared.", "In our tests on compounds of Rh, Ir, Pd, Pt or Au with oxygen or a halogen, the gap in r²SCAN+rVV10 was typically 30 to 50% narrower than HSE06's, which may itself be too wide."], "structure": {"cell": {"a": 8.727, "b": 5.029, "c": 8.739, "beta": 109.35}, "sites": [["Cs", "2m", 0.2409, 0, 0.7425], ["Cs", "2n", 0.2446, 0.5, 0.2533], ["Au", "1a", 0, 0, 0], ["Br", "1e", 0.5, 0.5, 0], ["Br", "1g", 0.5, 0, 0.5], ["Cl", "1f", 0, 0.5, 0.5]], "relaxed_in": "r²SCAN+rVV10", "before_relaxation": {"source": "a calculated one from the Alexandria database", "space_group": "P2/m", "cell": {"a": 8.958, "b": 5.164, "c": 8.981, "beta": 109.34}, "sites": [["Cs", "2m", 0.243, 0, 0.7426], ["Cs", "2n", 0.2475, 0.5, 0.2553], ["Au", "1a", 0, 0, 0], ["Br", "1e", 0.5, 0.5, 0], ["Br", "1g", 0.5, 0, 0.5], ["Cl", "1f", 0, 0.5, 0.5]]}}, "values": {"formation_energy_eV_per_atom": -1.634, "energy_above_hull_meV_per_atom": 61, "cohesive_energy_eV_per_atom": 3.03, "band_gap_eV": 3.64, "gap_is_direct": false, "least_direct_gap_eV": 3.75, "density_g_per_cm3": 4.24, "volume_Å3_per_atom": 45.23, "magnetic_order": "none", "formation_energy_with_spin_orbit_eV_per_atom": -1.617, "band_gap_with_spin_orbit_eV": 3.58, "least_direct_gap_with_spin_orbit_eV": 3.67, "dimensions_of_bonding": 3, "is_polar": false, "nearest_neighbours_Å": {"Cs–Cl": 3.5, "Cs–Au": 3.55, "Cs–Br": 3.57}, "neighbours": {"Cs1": "2 Cl at 3.50 Å, 1 Au at 3.55 Å and 3 Br (1 at 3.57 and 2 at 3.62 Å)", "Cs2": "1 Cl at 3.50 Å, 2 Au at 3.56 Å and 3 Br (2 at 3.57 and 1 at 3.62 Å) [CsClBr₃, with angles of 89, 90, 91 and 180°]", "Au": "6 Cs (2 at 3.55 and 4 at 3.56 Å) [octahedron]", "Br1": "6 Cs at 3.62 Å", "Br2": "6 Cs at 3.57 Å", "Cl": "6 Cs at 3.50 Å"}, "lowest_mixture_of_other_formulas": [{"formula": "CsBr", "space_group": "Pm-3m", "share_of_atoms": 0.5, "formation_energy_eV_per_atom": -2.06, "structure_is_from": "the Materials Project"}, {"formula": "CsCl", "space_group": "Pm-3m", "share_of_atoms": 0.25, "formation_energy_eV_per_atom": -2.341, "structure_is_from": "the Materials Project"}, {"formula": "CsAu", "space_group": "Cmcm", "share_of_atoms": 0.25, "formation_energy_eV_per_atom": -0.321, "structure_is_from": "Alexandria"}], "energy_above_that_mixture_meV_per_atom": 61}, "notes_on_the_results": {"notes": ["The CsAu in the mixture lies 4 meV per atom below a measured form, which is in space group Pm-3m (COD 1517937).", "No moments survive from a start with parallel spins.", "The band gap is indirect, from the zone-boundary point k = (0, 0.5, 0.5) to the zone-boundary point k = (0.5, 0, 0). The least direct gap lies at the zone-boundary point k = (0, 0.5, 0.5). Here k is in the reciprocal axes of the conventional cell."], "on_the_method": {"known_error": "On compounds with a large volume per atom in our tests, it missed measured formation enthalpies by 0.06 eV per atom and volumes by 1.7% on average. Its competing phases and elements may have used any of our builds. Put on one zero, their energies agreed within 0.13 meV per atom in nine of ten, but about one magnetic run in fifty ended in another state."}}, "run_times": {"relaxation_and_ground_state": ["The learned potential PET-MAD, first guess at the structure, which DFT may not use (8 atoms): 20 s on 4 vCPUs (AMD EPYC).", "Our DFT code, r²SCAN+rVV10 single point, 2 runs (8 atoms): 11 s (16 k-points) and 20 s (32 k-points, spin-polarised) on 4 vCPUs (Intel Xeon).", "Our DFT code, r²SCAN+rVV10 relaxation, 2 runs (8 atoms): 5 s (120 k-points, 2 steps) and 6 s (32 k-points, 6 steps) on 16 vCPUs (AMD EPYC).", "Our DFT code, r²SCAN+rVV10 single point with band energies (8 atoms, 32 k-points, bands at 47 k-points): 4 s on 16 vCPUs (AMD EPYC).", "Our DFT code, r²SCAN+rVV10 single point with band energies (8 atoms, 32 k-points, bands at 21 k-points): 11 s on 4 vCPUs (Intel Xeon).", "Our DFT code, r²SCAN+rVV10+SOC single point with band energies (8 atoms, 16 k-points, bands at 11 k-points): 6 s on 16 vCPUs (AMD EPYC).", "Together these used 9.7 vCPU-minutes."]}}